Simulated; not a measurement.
{"film": "amorphous In–Ga–Zn oxide (In:Ga:Zn = 3:2:1)", "defect": "one added H", "series": "Added H atoms in amorphous In–Ga–Zn oxide (In:Ga:Zn = 3:2:1), from site to site", "method": "Plane-wave PAW DFT in our DFT code, at the one k-point (¼, ¼, ¼) and at the film's own fixed lattice. r²SCAN found the structures, with the middle of a smooth cutoff at 330 eV in the searches and then at 540 eV. HSE06, DD-PBE0 and HISS are single points at those structures, at 510 eV. DD-PBE0 has 1/ε∞ = 0.267 of exact exchange, by the film's calculated ε∞, and HISS is a double range-separated hybrid. An even number of electrons was relaxed without spin, and then tested for a lower magnetic state in r²SCAN, but in the hybrids only at saddles with a narrow gap. \"HSE06, relaxed\" is no single point, but has each structure converged again in HSE06. At each charge DFT relaxed starting structures about the site, and for a full shell that stayed there a learned potential proposed more. The lowest form at the site was taken, which needn't be the lowest in the cell. Where hops were searched, it then settled, step by step, into any lower minimum that it reaches with its electrons kept, either over less than 0.2 eV or, if that minimum is no hop away, by a way no higher than its lowest hop. Values are for the settled form unless they say otherwise. H was searched throughout one sphere, of radius 3.5 Å about an O, so its forms lie at different places. At +1 it's a hydroxyl. At −1 it was searched as H⁻ on metal, and separately as a hydroxyl beside two electrons that metals trap within 4.2 Å of the H, and a level takes the lower of those in each method unless it says otherwise. That second search mostly began by drawing two metals together as the O between them made way. It had no learned potential, hops or settling, so how fast its form arises is unknown, and charge 0 wasn't started from it. A hop moves an O or H by over 1.5 Å to another site, or changes what an H is bonded to. It keeps any trapped electrons at every minimum and saddle on its way, and in r²SCAN has a barrier back of at least 0.15 eV. Its barrier is r²SCAN's highest saddle over the start, with no zero-point energy or correction for images. Where it has several, those within 0.1 eV of that one were tested too, and some lower ones, as where its prefactor is large. Its rate adds the waiting time over any of them that lengthens the wait by a quarter or more in some method. An untested one may still be the slowest. A rate is along that one way, and counts no time in any minimum but the start. A hop's end may fall further. A single hop may be undone, so these aren't the activation energies of diffusion. Climbing-image nudged elastic bands (NEBs) ran towards the likeliest neighbouring minima. A saddle was sought at each hump, and any that converged was relaxed down both sides, until saddles, or NEBs with no hump, joined the two ends, or a few rounds had run. The lowest hops found are given, with each sort of end in turn. Rates are from harmonic transition-state theory with quantum modes and no thermal expansion, times Skodje and Truhlar's tunnelling factor for a parabolic barrier. A prefactor is one saddle's rate divided by exp(−barrier/kT), so it includes the zero-point energy, which the barrier leaves out. Every method's rate has r²SCAN's prefactor, in which any other mode within 15 cm⁻¹ of zero counts as 15. The modes are the whole cell's, at the lower cutoff. Structures and charges are r²SCAN's. In, Ga and Zn count as bonded to O within 2.65, 2.35 and 2.5 Å, and to H within 2.45, 2.2 and 2.25. A bond to O is broken or made if it passes that by 0.15 Å on both sides. Coordinates are in Å from the O, the vacant site, the H or the middle of two H.", "film's_making": "The film is modelled by 8 cubic, periodic and stoichiometric cells of 174 atoms, with no surface and no hydrogen of their own. A learned potential cooled each from a melt, at 10 K/ps from 1,900 to 700 K, at no pressure. r²SCAN relaxed the cells to zero pressure, though a cube keeps a shear stress of about 1 GPa, and aged them: it put a vacancy (neutral, and +2) or a proton at each O, or a hydride beside each metal atom, relaxed, undid that and relaxed again, and kept any form that was over 0.04 eV lower with no O–O or metal–metal bond. A wider search can still find lower ones. A sputtered or ALD film isn't made so, and its structure may differ.", "known_errors": "At 34 sites r²SCAN's search was repeated with twice the effort and another seed. Of their 50 lowest barriers, 37 stayed within 0.05 eV. The rest moved by a median of 24%, and three several-fold, mostly as the defect began in another form. At the full cutoff and with opposite finite differences, 12 hops' r²SCAN prefactors moved by 0.08 of a decade (root mean square; 20%), but the harmonic approximation itself wasn't tested. Converged again in cells eight times as large, in r²SCAN at the lower cutoff, 61 barriers moved by 0.10 eV (root mean square; 12% of their mean), and most where the defect rearranges the film widely. Nine more had saddles whose filled level lay over r²SCAN's conduction edge or within 0.3 eV of it, and at least four of those ionised. Even with their electrons kept at the defect, the nine fell by 25% on average (17% in HSE06 at those structures), and two by over 75%. At the same structures, 31 r²SCAN barriers differed in VASP by 0.05 eV (root mean square; 6%). Against the RPA at the same structures, 36 barriers of defects with H were on average 12% lower in r²SCAN, and 7 to 8% in HSE06 and DD-PBE0, while HISS's scattered by 12%. For 24 of bare vacancies, the root mean square difference was 5% in HSE06 and DD-PBE0, 10% in r²SCAN and 14% in HISS. ", "lab_check": "We found no measurement of single hops in a film, or of H⁻'s, so only H⁺'s long-range diffusion was tested. For H⁺ in crystalline In₂O₃, HSE06's diffusivity at 450 °C was 6 times the measured one, within our bar of 30 times, but its activation energy was 44% (0.21 eV) too high, which misses our bar of 25%. In amorphous InGaZnO₄, HSE06's diffusivity (a geometric mean of eight cells) was off from four measured ones by a factor of 12 (from the logarithms' root mean square), within the bar of 30, being about 12 times too low at 100 °C and 19 times too high at 400. Its activation energy was 54% (0.44 eV) over the slope through those four, which misses the bar of 25%, and the other methods' were 46 to 68% over. The search was widened after the first comparison, in which HSE06 had a factor of 14 and 61%. The four are from one study, by way of a later paper's figure, of films rich in H whose ratio we took to be 1:1:1, and don't lie on one line: deuterium's slope up to 200 °C is 0.89 eV, and H's from 300 °C is 1.29. In crystalline ZnO, where we set no bar as measured slopes disagree, HSE06's diffusivity at 300 °C was about 85 times two measured ones, which traps may lower. Models of films' anneals and transistors' drift that were built on like calculations have missed their tests against measurements.", "cell": {"atoms": "In36 Ga24 Zn12 O102", "side_Å": 13.07, "film's_density_g/cm³": 6.15}, "site": "cell 7, site 76, an O that was chosen at random, apart from its cell's others", "charges": [{"charge": "+1", "start": {"hydrogen_is": "a hydroxyl", "hydrogen": [{"nearest_O_Å": 0.995, "next_O_Å": 1.76, "between_those_O_Å": 2.71, "nearest_O's_metals": "Ga at 1.86 Å (4 O), In at 2.19 Å (6 O)", "Bader_charge_e": 0.64}]}, "search": "17 relaxations at neighbouring places, 36 NEBs and 52 saddles", "hops": [{"hop": "the proton moves to another O", "saddles_on_the_way": 2, "H_moves_Å": [3.58], "film's_change": {"furthest_move": "O by 0.57 Å", "move_over_0.5_Å": "1 O"}, "saddle": {"its_unstable_mode_moves_most": "H", "hydrogen": [{"nearest_O_Å": 1.225, "next_O_Å": 1.29, "between_those_O_Å": 2.5, "nearest_O's_metals": "Ga at 1.84 Å (4 O), In at 2.21 Å (6 O)", "Bader_charge_e": 0.6}], "atoms_within_3.5_Å_of_the_moving_H_xyz": "H 0.00 0.00 0.00; O 1.13 0.45 0.16; O -1.20 -0.34 -0.32; Ga 1.30 0.95 -1.60; O 0.94 -0.75 -2.32; O 0.87 -2.53 0.00; O -0.61 0.95 2.42; In -2.12 1.39 1.09; In 0.95 2.07 1.65; O -0.54 2.80 0.29; In -1.99 -1.93 0.87; In -1.26 -1.04 -2.43; Ga 1.96 -1.93 -1.29; In 1.54 -1.98 1.86; O 0.09 2.08 -2.40; O -0.74 -2.06 2.57", "imaginary_wavenumber_cm⁻¹": 1087}, "end": {"hydrogen_is": "a hydroxyl", "hydrogen": [{"nearest_O_Å": 0.98, "next_O_Å": 2.16, "between_those_O_Å": 3.08, "nearest_O's_metals": "In at 2.16 Å (5 O), In at 2.22 Å (6 O), In at 2.61 Å (6 O)", "Bader_charge_e": 0.6}]}, "end_over_the_start_eV": {"r²SCAN": 0.28, "HSE06": 0.36, "DD-PBE0": 0.37, "HISS": 0.44, "HSE06, relaxed": 0.35}, "barrier_eV": {"r²SCAN": 0.69, "HSE06": 0.79, "DD-PBE0": 0.8, "HISS": 0.92, "HSE06, relaxed": 0.79}, "barrier's_range_across_methods": {"eV": 0.23, "percent_of_their_mean": 29}, "zero-point_change_eV": -0.12, "other_saddles_that_slow_it": [{"over_r²SCAN's_highest_eV": {"r²SCAN": 0.0, "HSE06": -0.12, "DD-PBE0": -0.14, "HISS": -0.32}, "imaginary_wavenumber_cm⁻¹": 428, "zero-point_change_eV": 0.0, "prefactor_THz": {"100 °C": 13.0, "250 °C": 15.0, "400 °C": 17.0}}], "rates": {"100 °C": {"prefactor_THz": 310.0, "log10_of_the_rate_per_second": {"r²SCAN": 3.8, "HSE06": 3.6, "DD-PBE0": 3.5, "HISS": 2.0, "HSE06, relaxed": 3.6}, "range_in_decades": 1.7, "H's_rate_over_D's": 1.4}, "250 °C": {"prefactor_THz": 84.0, "log10_of_the_rate_per_second": {"r²SCAN": 6.5, "HSE06": 6.2, "DD-PBE0": 6.1, "HISS": 5.0, "HSE06, relaxed": 6.1}, "range_in_decades": 1.4, "H's_rate_over_D's": 1.5}, "400 °C": {"prefactor_THz": 44.0, "log10_of_the_rate_per_second": {"r²SCAN": 7.9, "HSE06": 7.6, "DD-PBE0": 7.5, "HISS": 6.7, "HSE06, relaxed": 7.6}, "range_in_decades": 1.2, "H's_rate_over_D's": 1.5}}, "notes": ["Its rates, and H's over D's (in r²SCAN), count the other saddle given too, while the barrier and the prefactor beside them are those of r²SCAN's highest alone. A height over it is from single points at both saddles, as the search left them, with spin tested only at a narrow gap. Relaxed HSE06 takes HSE06's."]}, {"hop": "the proton moves to another O", "saddles_on_the_way": 2, "H_moves_Å": [3.64], "film's_change": {"furthest_move": "O by 0.43 Å", "bonds_broken": "1 Ga–O"}, "saddle": {"its_unstable_mode_moves_most": "H", "hydrogen": [{"nearest_O_Å": 0.996, "next_O_Å": 1.86, "between_those_O_Å": 2.65, "nearest_O's_metals": "Ga at 1.86 Å (4 O), In at 2.08 Å (5 O)", "Bader_charge_e": 0.63}], "atoms_within_3.5_Å_of_the_moving_H_xyz": "H 0.00 0.00 0.00; O 0.23 -0.97 -0.01; O 1.01 1.57 -0.04; Ga 1.38 -0.90 -1.47; O -2.23 0.39 -0.59; In 0.98 -1.25 1.90; O 0.26 0.21 -2.47; Ga 0.64 1.93 -1.73; O -1.23 1.64 2.11; In -2.64 -1.17 0.70; O -1.42 -1.30 2.45; In 0.34 2.83 1.46; In -1.98 -0.20 -2.59; O 3.17 -0.60 -1.32", "imaginary_wavenumber_cm⁻¹": 186}, "end": {"hydrogen_is": "a hydroxyl", "hydrogen": [{"nearest_O_Å": 1.026, "next_O_Å": 1.62, "between_those_O_Å": 2.62, "nearest_O's_metals": "Ga at 1.84 Å (4 O), In at 2.06 Å (5 O)", "Bader_charge_e": 0.63}]}, "end_over_the_start_eV": {"r²SCAN": 0.69, "HSE06": 0.74, "DD-PBE0": 0.75, "HISS": 0.8, "HSE06, relaxed": 0.74}, "barrier_eV": {"r²SCAN": 0.85, "HSE06": 0.85, "DD-PBE0": 0.85, "HISS": 0.83, "HSE06, relaxed": 0.87}, "barrier's_range_across_methods": {"eV": 0.03, "percent_of_their_mean": 4}, "zero-point_change_eV": -0.01, "rates": {"100 °C": {"prefactor_THz": 5.9, "log10_of_the_rate_per_second": {"r²SCAN": 1.2, "HSE06": 1.3, "DD-PBE0": 1.3, "HISS": 1.5, "HSE06, relaxed": 1.1}, "range_in_decades": 0.4, "H's_rate_over_D's": 1.1}, "250 °C": {"prefactor_THz": 6.3, "log10_of_the_rate_per_second": {"r²SCAN": 4.6, "HSE06": 4.6, "DD-PBE0": 4.6, "HISS": 4.8, "HSE06, relaxed": 4.5}, "range_in_decades": 0.3, "H's_rate_over_D's": 1.1}, "400 °C": {"prefactor_THz": 6.5, "log10_of_the_rate_per_second": {"r²SCAN": 6.4, "HSE06": 6.4, "DD-PBE0": 6.5, "HISS": 6.6, "HSE06, relaxed": 6.3}, "range_in_decades": 0.2, "H's_rate_over_D's": 1.1}}, "notes": ["In HISS there is little or no barrier back, so the end wouldn't last."]}, {"hop": "the proton moves to another O", "saddles_on_the_way": 2, "H_moves_Å": [3.29], "film's_change": {"furthest_move": "O by 0.44 Å"}, "saddle": {"its_unstable_mode_moves_most": "H", "hydrogen": [{"nearest_O_Å": 1.237, "next_O_Å": 1.25, "between_those_O_Å": 2.41, "nearest_O's_metals": "Ga at 1.83 Å (4 O), In at 2.18 Å (6 O)", "Bader_charge_e": 0.59}], "atoms_within_3.5_Å_of_the_moving_H_xyz": "H 0.00 0.00 0.00; O 1.00 0.23 -0.69; O -0.73 0.26 0.98; In 0.67 1.91 0.66; O -2.03 -0.75 -1.45; In -2.48 0.96 -0.02; Ga 0.83 0.59 -2.48; O -0.92 2.46 -0.68; In 1.21 -2.35 0.90; O 0.45 -2.82 -0.94; O 1.33 -1.07 2.52; In -0.85 -0.88 2.90; O -1.14 -2.47 1.60; In -2.31 -2.33 -0.17; O 0.48 -1.08 -3.24", "imaginary_wavenumber_cm⁻¹": 1196}, "end": {"hydrogen_is": "a hydroxyl", "hydrogen": [{"nearest_O_Å": 0.978, "next_O_Å": 2.13, "between_those_O_Å": 2.8, "nearest_O's_metals": "In at 2.18 Å (6 O), In at 2.24 Å (6 O), In at 2.26 Å (6 O)", "Bader_charge_e": 0.57}]}, "end_over_the_start_eV": {"r²SCAN": 0.52, "HSE06": 0.56, "DD-PBE0": 0.57, "HISS": 0.63, "HSE06, relaxed": 0.56}, "barrier_eV": {"r²SCAN": 0.9, "HSE06": 0.97, "DD-PBE0": 0.99, "HISS": 1.12, "HSE06, relaxed": 0.97}, "barrier's_range_across_methods": {"eV": 0.22, "percent_of_their_mean": 22}, "zero-point_change_eV": -0.12, "rates": {"100 °C": {"prefactor_THz": 390.0, "log10_of_the_rate_per_second": {"r²SCAN": 2.4, "HSE06": 1.5, "DD-PBE0": 1.3, "HISS": -0.5, "HSE06, relaxed": 1.5}, "range_in_decades": 2.9, "H's_rate_over_D's": 5.5}, "250 °C": {"prefactor_THz": 87.0, "log10_of_the_rate_per_second": {"r²SCAN": 5.3, "HSE06": 4.6, "DD-PBE0": 4.4, "HISS": 3.2, "HSE06, relaxed": 4.6}, "range_in_decades": 2.1, "H's_rate_over_D's": 3.1}, "400 °C": {"prefactor_THz": 44.0, "log10_of_the_rate_per_second": {"r²SCAN": 6.9, "HSE06": 6.4, "DD-PBE0": 6.3, "HISS": 5.3, "HSE06, relaxed": 6.4}, "range_in_decades": 1.6, "H's_rate_over_D's": 2.4}}}]}, {"charge": "−1", "start": {"hydrogen_is": "H on metal", "hydrogen": [{"nearest_O_Å": 2.572, "its_metals": "In at 1.76 Å (4 O), In at 2.23 Å (5 O)", "Bader_charge_e": -0.39}]}, "search": "22 relaxations at neighbouring places, 19 NEBs and 24 saddles", "ionising": "It can give electrons to the conduction band, as it becomes a hydroxyl. In r²SCAN the lowest such way found has its top 0.81 eV over the start. That is only an upper bound, and has no rate, since the band lies well over its true edge at this k-point.", "hops": [{"hop": "H moves among the metals", "saddles_on_the_way": 1, "H_moves_Å": [1.94], "film's_change": {"furthest_move": "O by 1.05 Å", "move_over_0.5_Å": "4 O, 1 In and 1 Ga", "bonds_broken": "3 In–O and 1 Ga–O", "bonds_made": "2 In–O"}, "saddle": {"its_unstable_mode_moves_most": "H", "hydrogen": [{"nearest_O_Å": 2.347, "its_metals": "In at 1.78 Å (3 O), In at 2.31 Å (5 O), In at 2.43 Å (5 O)", "Bader_charge_e": -0.4}], "atoms_within_3.5_Å_of_the_moving_H_xyz": "H 0.00 0.00 0.00; In 1.51 0.48 0.81; In -1.37 1.73 -0.67; O -0.78 0.41 -2.18; In -1.66 -1.70 -0.54; O -1.21 -1.53 1.51; O -0.67 2.16 1.27; O 2.45 0.38 -1.05; O -2.81 0.22 -0.10; O 1.88 -1.53 1.48; Ga 0.25 -1.89 2.49; Zn 2.36 -1.35 -1.94", "imaginary_wavenumber_cm⁻¹": 64}, "end": {"hydrogen_is": "H on metal", "hydrogen": [{"nearest_O_Å": 2.358, "its_metals": "In at 1.87 Å (5 O), In at 1.96 Å (4 O)", "Bader_charge_e": -0.41}]}, "end_over_the_start_eV": {"r²SCAN": 0.05, "HSE06": 0.06, "DD-PBE0": 0.06, "HISS": 0.07}, "barrier_eV": {"r²SCAN": 0.26, "HSE06": 0.24, "DD-PBE0": 0.25, "HISS": 0.25, "HSE06, relaxed": 0.23}, "barrier's_range_across_methods": {"eV": 0.03, "percent_of_their_mean": 14}, "zero-point_change_eV": 0.0, "rates": {"100 °C": {"prefactor_THz": 4.9, "log10_of_the_rate_per_second": {"r²SCAN": 9.2, "HSE06": 9.4, "DD-PBE0": 9.3, "HISS": 9.3, "HSE06, relaxed": 9.6}, "range_in_decades": 0.5, "H's_rate_over_D's": 1.0}, "250 °C": {"prefactor_THz": 5.1, "log10_of_the_rate_per_second": {"r²SCAN": 10.2, "HSE06": 10.4, "DD-PBE0": 10.3, "HISS": 10.3, "HSE06, relaxed": 10.5}, "range_in_decades": 0.3, "H's_rate_over_D's": 1.0}, "400 °C": {"prefactor_THz": 5.1, "log10_of_the_rate_per_second": {"r²SCAN": 10.8, "HSE06": 10.9, "DD-PBE0": 10.9, "HISS": 10.8, "HSE06, relaxed": 11.0}, "range_in_decades": 0.3, "H's_rate_over_D's": 1.0}}, "notes": ["At the end, relaxing in HSE06 led to another structure, with a move of 0.6 Å, so that has no value."]}, {"hop": "from H on metal to a hydroxyl", "saddles_on_the_way": 1, "H_moves_Å": [2.47], "film's_change": {"furthest_move": "In by 0.85 Å", "move_over_0.5_Å": "1 In and 2 O", "bonds_broken": "1 In–O and 1 Ga–O"}, "saddle": {"its_unstable_mode_moves_most": "H", "hydrogen": [{"nearest_O_Å": 1.497, "its_metals": "In at 1.81 Å (4 O), In at 2.36 Å (5 O)", "Bader_charge_e": -0.08}], "atoms_within_3.5_Å_of_the_moving_H_xyz": "H 0.00 0.00 0.00; O -1.15 0.88 0.38; In 1.62 -0.80 -0.16; In -1.64 0.44 -1.64; O 2.01 0.12 1.87; O -1.32 -2.62 0.30; In -0.87 3.00 0.14; Ga 0.79 -0.43 3.11; O 1.20 3.08 0.12; In -2.19 1.06 2.25; O 2.33 -1.03 -2.14; O 1.74 -2.84 0.43; O -1.05 -1.05 -3.02; Ga 0.07 -3.10 1.36; O 3.27 0.86 -0.32; O -0.83 2.51 -2.16; O -3.09 -1.05 -1.09", "imaginary_wavenumber_cm⁻¹": 678}, "end": {"hydrogen_is": "a hydroxyl", "hydrogen": [{"nearest_O_Å": 0.992, "next_O_Å": 1.72, "between_those_O_Å": 2.71, "nearest_O's_metals": "In at 2.17 Å (6 O), In at 2.19 Å (6 O), In at 2.34 Å (5 O)", "Bader_charge_e": 0.6}], "trapped_electrons": {"of_the_highest_filled_level": "In with 3 O has 23% (and gains 0.71 e), In with 5 O has 11% (and gains 0.28 e)", "closest_of_those_metals": "In–In at 2.99 Å, against 3.59 in the perfect film"}}, "end_over_the_start_eV": {"r²SCAN": -0.52, "HSE06": -0.6, "DD-PBE0": -0.57, "HISS": -0.43, "HSE06, relaxed": -0.61}, "barrier_eV": {"r²SCAN": 0.54, "HSE06": 0.55, "DD-PBE0": 0.57, "HISS": 0.65, "HSE06, relaxed": 0.55}, "barrier's_range_across_methods": {"eV": 0.11, "percent_of_their_mean": 20}, "zero-point_change_eV": -0.06, "rates": {"100 °C": {"prefactor_THz": 70.0, "log10_of_the_rate_per_second": {"HSE06": 6.5, "DD-PBE0": 6.2, "HISS": 5.1, "HSE06, relaxed": 6.4}, "range_in_decades": 1.4, "H's_rate_over_D's": 2.0}, "250 °C": {"prefactor_THz": 43.0, "log10_of_the_rate_per_second": {"HSE06": 8.4, "DD-PBE0": 8.2, "HISS": 7.4, "HSE06, relaxed": 8.3}, "range_in_decades": 1.0, "H's_rate_over_D's": 1.7}, "400 °C": {"prefactor_THz": 35.0, "log10_of_the_rate_per_second": {"HSE06": 9.4, "DD-PBE0": 9.3, "HISS": 8.7, "HSE06, relaxed": 9.4}, "range_in_decades": 0.8, "H's_rate_over_D's": 1.5}}, "notes": ["At the saddle, in r²SCAN, the highest filled level lies over the conduction edge or within 0.3 eV of it, so in a larger cell the band may take its electrons.", "At the end, in r²SCAN, the highest filled level lies over the conduction edge or within 0.3 eV of it, so in a larger cell the band may take its electrons."]}]}], "note_on_the_runs": "A run of rough relaxations has up to four, with the time of all and the steps of the longest.", "run_times": ["rough r²SCAN relaxations of a search, in our DFT code, 11 runs (175 atoms): 83 to 1,085 s each on 4 vCPUs (AMD EPYC, Intel Xeon).", "rough r²SCAN bands, with their saddles and descents, in our DFT code, 55 runs (175 atoms): 263 to 10,173 s each on 4 vCPUs (AMD EPYC, Intel Xeon).", "r²SCAN saddle search and single point, in our DFT code, 6 runs (175 atoms): 325 to 592 s each on 8 vCPUs (AMD EPYC, Intel Xeon).", "single points in HSE06, DD-PBE0, HISS, with the search for lower states, in our DFT code, 10 runs (175 atoms): 42 to 121 s each on one H100.", "HSE06 saddle search and single point, in our DFT code, 5 runs (175 atoms): 33 to 44 s each on one H100.", "r²SCAN relaxation and single point, in our DFT code, 5 runs (175 atoms): 222 to 453 s each on 8 vCPUs (AMD EPYC, Intel Xeon).", "HSE06 relaxation and single point, in our DFT code, 5 runs (175 atoms): 25 to 34 s each on one H100.", "the whole cell's rough r²SCAN force constants, by finite differences, in our DFT code, 8 runs (175 atoms): 200 to 255 s each on one H100.", "single points in r²SCAN, HSE06, DD-PBE0, HISS, with the search for lower states, in our DFT code, 2 runs (175 atoms): 43 to 54 s each on one H100."]}